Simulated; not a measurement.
{"step": "MoH* → Mo* + H*", "face": "Mo(110)", "about": "Part of a network of reactions for the thermal atomic layer deposition of Mo on itself. The slab was cut from the crystal at rev-vdW-DF2's lattice (a = 3.149 Å), and is 6.7 Å thick, with its lowest 50% of atoms held. In rev-vdW-DF2's tests of this slab with Cl, CO and an adatom, a finer k-mesh than the energies' moved an energy of adsorption by up to 0.03 eV (1.5%), a wider cell (where the site was the same) by 0.02 eV (0.8%), and more held layers by 0.02 eV (0.9%), where the percentages are of those energies' mean size. ", "method": "Plane-wave PAW DFT in our DFT code. rev-vdW-DF2 made the structures and vibrations, from starts that learned potentials proposed, and r²SCAN+rVV10, optB88-vdW and RPBE are single points on those structures. optB88-vdW is close kin to rev-vdW-DF2, so their agreement shows little, and RPBE has no dispersion, so it binds large fragments too weakly. A star marks what is adsorbed. Each fragment is alone in its cell on a clean face, where a film that grows is crowded and rough. Energies are electronic, with no zero-point energy unless they say so. The slab is Mo64, with its lowest 32 atoms held, in a cell of 1.12 nm² by 22.5 Å, with a dipole correction. Its k-mesh is 2×2 shifted for structures and 3×3 for energies, which are extrapolated from a Gaussian smearing of 0.2 eV. Each energy had a search for lower electronic states. rev-vdW-DF2's also tested for a magnet, and the other methods have spin only where it found one. Wavenumbers are with the slab held still, so by the reduced mass the stretch of a bond to one of its atoms is too low, by up to about half where that atom is much the lighter. Reactants and products are each at their lowest found, and apart, from runs that aren't among those timed here. Atoms count as bonded within 1.22 times the sum of their covalent radii plus 0.1 Å, and hollows of different stacking aren't told apart.", "search": "The learned potential PET-MAD began 18 scans and 40 guesses with the bonds half made, and refined the lowest, which it also tried at 24 other places. Another learned potential climbed from 32 copies of the lowest tops. DFT tried 3 of the lowest paths, and a lower one may exist. Moves between sites and conformers are taken to be faster than the step. One calculator jumped between all these structures, which is the likely cause of any warning on its trajectory's energy.", "known_errors": ["Against 15 barriers of small molecules on Ru, Rh, Ir and NiAl, derived from measurements (three are those of functionals that match molecular beams, one of them RPBE), the mean absolute error was 0.41 eV (46% of the mean size) in rev-vdW-DF2, 0.50 (55%) in r²SCAN+rVV10, 0.35 (39%) in optB88-vdW and 0.16 (18%) in RPBE. On average rev-vdW-DF2 put the 7 from the gas 0.56 eV (77%) too low, the 5 splittings on the surface 0.29 eV (31%) too low and the 3 recombinations 0.28 eV (22%) too high. In rev-vdW-DF2, 29 differences between them of over 0.2 eV (0.87 on average) were 58% off, and 86% had the right sign. So rev-vdW-DF2 missed our pass mark (0.2 eV and 25%, with differences under 50% off and 85% right in sign). RPBE met it. Trends between faces are barely tested. No measured case had a halogen, a precursor or a large ligand, or was on Mo or a silicide.", "In all 26 whole reactions that were checked against tabulated enthalpies (of metal halides, carbonyls and RuO₄), all four methods put the way from the gaseous precursor to the film too far uphill, by a mean 1.6 to 1.9 eV a molecule (47% to 57% of the mean size). Their spread doesn't show this error, and how it's shared among the steps is unknown.", "A random 162 steps were searched again on PET-MAD alone, about three times as hard and from another seed. In rev-vdW-DF2 its top was over 0.1 eV lower (about 14% of a typical barrier) in 24, and that much higher in 11. Only 10 of the lower ones were converged saddles that lead to the products, and those were at most 0.5 eV lower.", "As a test of the program alone, VASP made r²SCAN+rVV10 single points on the same structures for 1099 steps of smaller fragments without spin. Its barriers differed from our DFT code's by a mean 0.004 eV (0.6% of their mean size), and by at most 0.03."], "outcome": "The top is a saddle that was converged on DFT's forces, with a negative curvature along its mode. DFT relaxations from its two sides gave the structures before and after it. Those could stop at 0.05 eV/Å, so either may be a shelf and no true minimum.", "top_above_the_reactants_eV": {"rev-vdW-DF2": 0.13, "r²SCAN+rVV10": 0.17, "optB88-vdW": 0.12, "RPBE": 0.15, "range": "0.05 eV, 35% of their mean size (0.05 eV without RPBE)"}, "reaction_energy_eV": {"rev-vdW-DF2": -0.17, "r²SCAN+rVV10": -0.17, "optB88-vdW": -0.18, "RPBE": -0.16, "range": "0.02 eV, 12% of their mean size (0.01 eV without RPBE)", "signs": "agree"}, "rates": {"about": "By transition-state theory, at kT/h over the highest in free energy of the top and the two sides, with no tunnelling, diffusion or count of equivalent paths. Where two fragments meet, a constant is per site, and is to be multiplied by both coverages. The adsorbate's atoms vibrate harmonically on a rigid slab, with imaginary modes and those under 50 cm⁻¹ raised to that, which understates the entropy of what is loosely bound.", "°C": [200, 300, 400], "forward": {"rev-vdW-DF2_zero_point_change_to_the_top_eV": -0.03, "rev-vdW-DF2_prefactor_over_the_top_at_300_°C_per_s": "1.0e+13", "log10_rate_constant_per_s": {"rev-vdW-DF2": [11.9, 12.1, 12.3], "r²SCAN+rVV10": [11.5, 11.8, 12.0], "optB88-vdW": [12.0, 12.2, 12.4], "RPBE": [11.7, 12.0, 12.2], "range": [0.5, 0.4, 0.4], "range_without_RPBE": [0.5, 0.4, 0.4]}}, "backward": {"rev-vdW-DF2_zero_point_change_to_the_top_eV": -0.03, "rev-vdW-DF2_prefactor_over_the_top_at_300_°C_per_s": "9.5e+12", "log10_rate_constant_per_s": {"rev-vdW-DF2": [10.1, 10.6, 11.0], "r²SCAN+rVV10": [9.7, 10.3, 10.8], "optB88-vdW": [10.1, 10.7, 11.0], "RPBE": [10.0, 10.6, 11.0], "range": [0.4, 0.4, 0.2], "range_without_RPBE": [0.4, 0.4, 0.2]}}}, "in_rev-vdW-DF2": {"apart": {"MoH*": "Mo to 4 Mo; H to 2 Mo", "Mo*": "Mo to 4 Mo", "H*": "H to 3 Mo"}, "along_the_path": {"before": {"eV_against_the_top_on_the_structures_mesh": -0.09, "parting_Mo1–H2_Å": 1.96, "bonded": "Mo to 4 Mo; H to 2 Mo"}, "top": {"eV_against_the_top_on_the_structures_mesh": 0.0, "parting_Mo1–H2_Å": 2.65, "bonded": "Mo to 4 Mo; H to 2 Mo"}, "after": {"eV_against_the_top_on_the_structures_mesh": -0.24, "parting_Mo1–H2_Å": 3.4, "bonded": "Mo to 4 Mo; H to 3 Mo"}}, "at_the_top": {"bonds_to_the_slab_Å": {"Mo1–Mo(s)": [2.4, 2.42, 2.62, 3.04], "H2–Mo(s)": [1.87, 1.98]}, "bader_charge_e": -0.45, "bader_charges_e": {"Mo1": -0.04, "H2": -0.41}, "work_function_eV": {"clean": 4.84, "with_it": 4.48}, "d_band_centre_of_the_bonded_atoms_when_clean_eV": -0.21, "largest_move_of_a_slab_atom_Å": 0.11, "wavenumbers_cm-1": "285i 62 128 231 861 1316", "structure_Å": "Mo1 0.00 0.00 1.82; H2 -2.45 -0.89 1.38; Mo(s) -1.16 -1.19 0.06; Mo(s) -2.03 1.44 0.06; Mo(s) 1.61 -1.16 0.11; Mo(s) 0.70 1.43 0.02; Mo(s) -3.89 -1.12 0.04"}}, "run_times": ["a search for a fragment's poses with the learned potential PET-MAD (66 atoms): 125 s on 16 vCPUs (AMD EPYC).", "a search for a step's saddles with the learned potential PET-MAD (66 atoms): 379 s on 16 vCPUs (AMD EPYC).", "rev-vdW-DF2 search for a saddle and its ends in our DFT code, with the learned potential PET-MAD choosing the steps (66 atoms): 1,191 s on 16 vCPUs (AMD EPYC).", "rev-vdW-DF2 relaxation of a slab in our DFT code (64 atoms): 29 s on 16 vCPUs (AMD EPYC).", "rev-vdW-DF2 single point on a slab in our DFT code, with a search for lower electronic states, 3 runs (64 to 66 atoms): 19 to 367 s each on 16 vCPUs (AMD EPYC).", "r²SCAN+rVV10 single point on a slab in our DFT code, with a search for lower electronic states, 2 runs (64 to 66 atoms): 123 to 147 s each on 16 vCPUs (AMD EPYC).", "optB88-vdW single point on a slab in our DFT code, with a search for lower electronic states, 2 runs (64 to 66 atoms): 37 to 43 s each on 16 vCPUs (AMD EPYC).", "RPBE single point on a slab in our DFT code, with a search for lower electronic states, 2 runs (64 to 66 atoms): 32 to 56 s each on 16 vCPUs (AMD EPYC).", "searches for saddles and their ends with a learned potential, and not DFT (66 atoms): 11 s on one shared H100.", "rev-vdW-DF2 force constants of an adsorbate by finite differences in our DFT code (66 atoms): 211 s on 16 vCPUs (AMD EPYC)."]}